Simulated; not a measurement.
{"formula": "TiWRe", "space_group": "Cmcm", "property": "plasma frequency and Fermi velocity", "method": {"name": "r²SCAN", "program": "The DFT code and BoltzTraP2 26.3.1", "known_error": "In our tests on 28 metals, its plasma frequencies missed the measured ones by 13% in the median and were mostly too high, most of all in the magnets Fe and FeSn, at 1.7 and 2.6 times the measured."}, "notes": ["BoltzTraP2 interpolated the bands from 2584 irreducible k-points. The sums over the Fermi surface are at 300 K, without spin–orbit coupling. The plasma frequency is Drude's, unscreened. All electrons are taken to have one mean free path λ, which isn't calculated. Correlations that make electrons heavier are left out."], "structure": {"cell": {"a": 3.124, "b": 13.463, "c": 4.382}, "sites": [["Ti", "4c", 0, 0.0798, 0.25], ["W", "4c", 0, 0.7548, 0.25], ["Re", "4c", 0, 0.4144, 0.25]], "relaxed_in": "r²SCAN", "starting_structure": "a calculated one from the Alexandria database"}, "values": {"plasma_frequency_eV": 5.54, "rms_fermi_velocity_1e5_m_per_s": 6.78, "resistivity_times_mean_free_path_1e-16_ohm_m2": 11.2, "lowest_plasma_frequency_eV": 4.18, "highest_plasma_frequency_eV": 6.46, "resistivity_times_mean_free_path_along_best_axis_1e-16_ohm_m2": 8.37, "resistivity_times_mean_free_path_along_worst_axis_1e-16_ohm_m2": 19.4}, "ground_state": {"method": "r²SCAN", "program": "dft", "energy_above_hull_meV_per_atom": 0, "magnetic_order": "none"}, "notes_on_the_results": {"notes": ["The plasma frequency is 6.46 eV along c, 5.73 along a and 4.18 along b, with a root mean square of 5.54. On their own k-mesh, these sums have 0.39 states per eV and atom at the Fermi level.", "The resistivity times λ is 8.37 × 10⁻¹⁶ Ω m² along c, 10.4 along a and 19.4 along b, with a harmonic mean of 11.2."]}, "run_times": {"this_property": ["r²SCAN single point with band energies, 4 runs (6 atoms, 560 k-points): from 23 s (bands at 168 k-points) to 31 s (bands at 320 k-points) on 4 vCPUs (Intel Xeon), summing to 1.8 min.", "r²SCAN single point with band energies, 4 runs (6 atoms, 560 k-points): from 7 s (bands at 375 k-points) to 21 s (bands at 1,292 k-points) on 16 vCPUs (Intel Xeon), summing to 48 s.", "BoltzTraP2, band interpolation and Boltzmann transport, 4 runs (6 atoms): from 11 s (6 bands, 168 irreducible k-points) to 38 s (7 bands, 2,584 irreducible k-points) on 4 vCPUs (Intel Xeon), summing to 75 s.", "Together these used 25 vCPU-minutes."]}}